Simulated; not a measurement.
{"step": "Ru(C2H5)Cp(CO)2* + H* → RuCp(CO)2* + C2H6*", "covered_by": "H*, 12 in the cell, or 7.5 a nm²", "abbreviations": {"Cp": "cyclopentadienyl, C5H5"}, "face": "Ru(0001)", "about": "Part of a network of reactions for the thermal atomic layer deposition of Ru on itself. The slab was cut from the crystal at rev-vdW-DF2's lattice (a = 2.711, c = 4.276 Å), and is 6.4 Å thick, with its lowest 50% of atoms held. In rev-vdW-DF2's tests of this slab with Cl, CO and an adatom, a finer k-mesh than the energies' moved an energy of adsorption by up to 0.01 eV (0.5%), a wider cell (where the site was the same) by 0.01 eV (0.6%), and more held layers by 0.07 eV (3.3%), where the percentages are of those energies' mean size.", "method": "Plane-wave PAW DFT in our DFT code. rev-vdW-DF2 made the structures and vibrations, from starts that learned potentials proposed, and r²SCAN+rVV10, optB88-vdW and RPBE are single points on those structures. optB88-vdW is close kin to rev-vdW-DF2, so their agreement shows little. RPBE has no dispersion, so it binds large fragments too weakly, to the slab and to each other. A star marks what is adsorbed. Energies are electronic, with no zero-point energy unless they say so. PET-MAD ran with D3 dispersion. The slab is Ru100, with its lowest 50 atoms held, in a cell of 1.59 nm² by 25 Å, with a dipole correction. Its k-mesh is 2×2 shifted for structures and 3×3 shifted for energies, which are extrapolated from a Gaussian smearing of 0.2 eV. Each energy had a search for lower electronic states. rev-vdW-DF2's also tested for a magnet, and the other methods have spin only where it found one. In a bond or a structure the slab's atoms are marked (s) and the layer's (l), and z is from the slab's highest atom under the layer alone. Atoms count as bonded within 1.22 times the sum of their covalent radii plus 0.1 Å, and hollows of different stacking aren't told apart. Wavenumbers are with the slab held still, so by the reduced mass the stretch of a bond to one of its atoms is too low, by up to about half where that atom is much the lighter. The layer is held still too, so the stretch of a heavy atom's bond to one of its light atoms can be several times too low. The layer's copies are spectators, and whatever the equation names is added to them. Every structure has that same count, which stay whole on the slab but are arranged anew, and its energy is taken against the layer alone, as its own search arranged it, which needn't be the lowest way. What is added can squeeze the spectators into the rest of a small cell, which can cost more than on a wide face at this coverage. Only a metal atom that is added, bare or in a complex, may bond to spectators, and not if one of its ligands is their like. Any other bond to one counts as another species, and so as another step. Whether such a layer would form, or last at a process's temperature, isn't tested here. Each reactant and product is at its lowest found, in a cell of its own with the whole layer. But Ru(C2H5)Cp(CO)2* was sought by landing the free molecule, so a lower form may lie behind a barrier. A path may pass through such a form, and the values still count from the given one.", "the_layer_alone_in_rev-vdW-DF2": {"copies_by_their_bonds": {"H to 3 Ru": 12}}, "search": "The learned potential PET-MAD began 18 scans and 40 guesses with the bonds half made, tried tops in 64 further arrangements of the spectators, and refined the lowest. DFT tried 3 of its lowest paths, and a lower one may exist. Moves between sites, of the spectators too, are taken to be faster than the step.", "known_errors": ["Against 15 barriers of small molecules on Ru, Rh, Ir and NiAl, derived from measurements (three are those of functionals that match molecular beams, one of them RPBE), the mean absolute error was 0.41 eV (46% of the mean size) in rev-vdW-DF2, 0.50 (55%) in r²SCAN+rVV10, 0.35 (39%) in optB88-vdW and 0.16 (18%) in RPBE. On average rev-vdW-DF2 put the 7 from the gas 0.56 eV (77%) too low, the 5 splittings on the surface 0.29 eV (31%) too low and the 3 recombinations 0.28 eV (22%) too high. In rev-vdW-DF2, 29 differences between them of over 0.2 eV (0.87 on average) were 58% off, and 86% had the right sign. So rev-vdW-DF2 missed our pass mark (0.2 eV and 25%, with differences under 50% off and 85% right in sign). RPBE met it. Trends between faces are barely tested. No measured case had a halogen, a precursor or a large ligand, or was on Mo or a silicide.", "In all 26 whole reactions that were checked against tabulated enthalpies (of metal halides, carbonyls and RuO₄), all four methods put the way from the gaseous precursor to the film too far uphill, by a mean 1.6 to 1.9 eV a molecule (47% to 57% of the mean size). Their spread doesn't show this error, and how it's shared among the steps is unknown.", "That check is of clean faces. Among spectators only two values were checked, water's binding among O on Ru and CO's barrier to burning among O on Rh (with 0.44 of a layer, against the measured 0.5), and the mean absolute error was 0.18 eV (20% of the mean size) in rev-vdW-DF2, 0.33 (37%) in r²SCAN+rVV10, 0.18 (21%) in optB88-vdW and 0.27 (30%) in RPBE. These are too few for a pass.", "A lower arrangement may exist. A fragment that is no step's reactant has seldom had such a start.", "Of 161 random states and tops on covered faces, a search twice as long from another seed found one lower by over 0.1 eV for 29 (18%), by 1.12 eV at most, and only a higher one for 25. It found one for 1 of the 2 that had none.", "In 14 random cases with no spin in the narrower cells, VASP's r²SCAN+rVV10 gave the saddles' heights over their two ends within 0.008 eV of this program's on average (1.0% of their mean size), and 0.04 eV at worst."], "outcome": "On the lowest proposed path DFT couldn't converge this step's saddle, so the barrier is only an estimate, which may be too high or too low. The top is no stationary point: DFT relaxed it with its reacting coordinates held where PET-MAD's path was highest, and with springs on any other bond within the adsorbate that was about to part. Its distances from the slab were held too, as a first relaxation slid away from that point or was otherwise unsound. ", "top_above_the_reactants_eV": {"clean": {"rev-vdW-DF2": 1.18, "r²SCAN+rVV10": 1.27, "optB88-vdW": 1.12, "RPBE": 1.14}}, "in_rev-vdW-DF2": {"apart": {"Ru(C2H5)Cp(CO)2*": "Ru to 3 Ru; C to 3 Ru (×2); O to 1 Ru (×2)", "H*": "H to 3 Ru"}, "at_the_top": {"bonds_to_the_slab_Å": {"Ru1–Ru(s)": [2.78, 2.95, 3.08], "C19–Ru(s)": [2.06, 2.08, 2.19], "O20–Ru(s)": [2.17], "C21–Ru(s)": [1.95], "O22–Ru(s)": [2.38], "H23–Ru(s)": [1.95]}, "own_bonds_Å": {"Ru1–C2": 2.29, "C2–C5": 1.51, "Ru1–C9": 2.26, "Ru1–C11": 2.27, "C9–C11": 1.42, "Ru1–C13": 2.3, "C11–C13": 1.43, "Ru1–C15": 2.33, "C13–C15": 1.43, "Ru1–C17": 2.3, "C9–C17": 1.43, "C15–C17": 1.43, "Ru1–C19": 2.22, "C19–O20": 1.27, "Ru1–C21": 2.05, "C21–O22": 1.22, "Ru1–H23": 1.75}, "bader_charge_e": -0.65, "bader_charges_e": {"Ru1": 0.68, "C2": -0.13, "C5": 0.03, "C9": -0.08, "C11": -0.09, "C13": -0.1, "C15": -0.07, "C17": -0.09, "C19": 0.32, "O20": -1.05, "C21": 0.59, "O22": -1.11}, "work_function_eV": {"the_layer_alone": 5.31, "with_it": 4.27}, "wavenumbers_cm-1": "567i 32 42 55 70 104 116 129 141 150 189 195 238 245 263 288 312 325 330 336 368 401 425 439 456 558 570 578 634 734 800 809 816 828 858 911 919 938 976 996 999 1032 1043 1050 1115 1167 1202 1245 1325 1339 1351 1361 1375 1410 1413 1426 1435 1501 1560 2844 2926 2986 3004 3017 3116 3140 3151 3154 3166", "to_the_nearest_spectators_Å": ["H16–H(l) 2.10", "H14–H(l) 2.42", "H6–H(l) 2.47"]}}, "notes": ["Some of the clean face's values are from a cell of another width."], "run_times": ["a search for a fragment's layers with the learned potential PET-MAD (138 atoms): 2,236 s on 16 vCPUs (AMD EPYC).", "anneals by molecular dynamics, and relaxations with a learned potential, and not DFT (112 atoms): 96 s on one shared H100.", "relaxations with a learned potential, and not DFT (112 atoms): 1 s on one shared H100.", "rev-vdW-DF2 relaxation of a slab in our DFT code, 4 runs (112 atoms): 59 to 76 s each on 16 vCPUs (AMD EPYC).", "rev-vdW-DF2 single point on a slab in our DFT code, with a search for lower electronic states, 4 runs (112 to 135 atoms): 41 to 1,365 s each on 16 vCPUs (AMD EPYC, Intel Xeon).", "a search for a fragment's poses with the learned potential PET-MAD (122 atoms): 853 s on 16 vCPUs (AMD EPYC).", "a search for a step's saddles with the learned potential PET-MAD, 2 runs (123 to 135 atoms): 2,976 to 3,202 s each on 16 vCPUs (AMD EPYC).", "a search for a fragment's poses among spectators with the learned potential PET-MAD (134 atoms): 1,351 s on 16 vCPUs (AMD EPYC).", "rev-vdW-DF2 search for a saddle and its ends in our DFT code, with the learned potential PET-MAD choosing the steps, 2 runs (135 atoms): 9,479 to 19,250 s each on 16 vCPUs (Intel Xeon).", "r²SCAN+rVV10 single point on a slab in our DFT code, with a search for lower electronic states, 2 runs (112 to 135 atoms): 263 to 337 s each on 16 vCPUs (AMD EPYC).", "optB88-vdW single point on a slab in our DFT code, with a search for lower electronic states, 2 runs (112 to 135 atoms): 121 to 179 s each on 16 vCPUs (AMD EPYC, Intel Xeon).", "RPBE single point on a slab in our DFT code, with a search for lower electronic states, 2 runs (112 to 135 atoms): 62 to 183 s each on 16 vCPUs (AMD EPYC, Intel Xeon).", "rev-vdW-DF2 relaxation of a held top in our DFT code, with the learned potential PET-MAD choosing the steps (135 atoms): 190 s on 16 vCPUs (AMD EPYC).", "rev-vdW-DF2 force constants of an adsorbate by finite differences in our DFT code, 4 runs (135 atoms): 997 to 3,883 s each on 16 vCPUs (AMD EPYC, Intel Xeon)."]}